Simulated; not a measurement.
{"formula": "ZrS2", "space_group": "P-3m1", "property": "relaxed structure and ground state", "method": {"name": "HSEsol", "program": "dft", "in_general": "The crystal is relaxed with density functional theory in a plane-wave PAW code, using HSEsol, a hybrid of PBEsol with a quarter of exact exchange at short range, with spin. DFT starts from a learned potential's guess (PET-MAD or PET-OMat) where that lies near the starting structure, and from the starting structure too where the guess goes far. A few collinear magnetic orders are tried wherever a moment survives, and the relaxation keeps the starting symmetry unless such an order lowers it. All this is at 0 K, for perfectly ordered crystals, without zero-point energy, spin–orbit coupling, a Hubbard U or long-range dispersion forces. Here r²SCAN relaxes each crystal first and searches its magnetic orders. HSEsol then relaxes it again on a coarser k-mesh, and its energy is corrected to the usual mesh by the change that r²SCAN shows between the two. In HSE06, where we tested it, that leaves an error of about 2 meV per atom in an insulator, and up to 20 in a metal. Where both functionals give a crystal no moments and a gap of over 0.15 eV, and r²SCAN shows that the coarser mesh displaces its structure, that is corrected in the same way.", "caveats": ["HSEsol keeps HSE06's screening length, which HSE06's authors chose partly by its agreement with 13 solids' measured band gaps, and this crystal may have been among them."]}, "structure": {"cell": {"a": 3.643, "c": 5.997}, "sites": [["Zr", "1a", 0, 0, 0], ["S", "2d", "1/3", "2/3", 0.2392]], "relaxed_in": "HSEsol", "starting_structure": "a calculated one from the Materials Project", "before_relaxation": {"space_group": "P-3m1", "cell": {"a": 3.691, "c": 6.041}, "sites": [["Zr", "1a", 0, 0, 0], ["S", "2d", "1/3", "2/3", 0.2379]]}}, "values": {"volume_Å3_per_atom": 22.97, "density_g_per_cm3": 3.74, "formation_energy_eV_per_atom": -1.757, "band_gap_eV": 1.71, "least_direct_gap_eV": 2.5, "magnetic_order": "none"}, "notes_on_the_results": {"notes": ["Relaxed ZrS₂: space group P-3m1, 3 atoms in the primitive cell, 22.97 Å³ per atom, 3.74 g/cm³", "Neighbours: Zr has 6 S at 2.55 Å [ZrS₆ octahedron]. S has 3 Zr at 2.55 Å. The shortest Zr–Zr distance is 3.64 Å.", "The strongest bonds, judged by their lengths, form layers, and the shortest contact between those is S–S at 3.77 Å.", "Formation energy: −1.757 eV per atom, from ω-Zr (space group P6/mmm; HSEsol puts this form 12 meV per atom lower than hcp Zr) and orthorhombic S₈ (space group Fddd).", "Magnetism: no moments.", "r²SCAN had relaxed the crystal to 23.99 Å³ per atom.", "Band gap (HSEsol): 1.71 eV, indirect, from a point near k = (0.06, 0.07, 0.01) to L. The least direct gap is 2.50 eV, at a point near k = (0, 0.25, 0.19). On this structure r²SCAN's gap is 1.29 eV, and its least direct gap is 2.00 eV. Here k is in the reciprocal axes of the conventional cell."]}, "run_times": {"this_calculation": ["r²SCAN single point, 5 runs (3 atoms): from 1 s (75 k-points) to 4 s (800 k-points) on 4 vCPUs, summing to 13 s.", "r²SCAN relaxation, 4 runs (3 atoms): from 4 s (75 k-points, 7 steps) to 21 s (800 k-points, 8 steps) on 4 vCPUs, summing to 42 s.", "HSEsol relaxation (3 atoms, 75 k-points, 7 steps): 20 s on 16 vCPUs (AMD EPYC).", "HSEsol single point (3 atoms, 75 k-points): 4 s on 16 vCPUs (AMD EPYC).", "r²SCAN single point with band energies, 3 runs (3 atoms, 196 k-points): from 1 s (bands at 21 k-points) to 2 s (bands at 56 k-points) on 4 vCPUs (AMD EPYC), summing to 5 s.", "HSEsol single point with band energies (3 atoms, 243 k-points, bands at 3 k-points): 14 s on 16 vCPUs (AMD EPYC).", "Together these used 14 vCPU-minutes."]}}